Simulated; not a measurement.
{"property": "adsorption energy", "adsorbate": "SiMe3(NMe2)", "adsorbate_name": "(dimethylamino)trimethylsilane", "adsorbate_formula": "C5H15NSi", "surface": "bare tetragonal W₂N(001), of the β-Mo₂N type", "series": ["Adsorption of SiMe3(NMe2) on the bare (100) faces of cubic nitrides and carbides, changing the compound"], "definition": "The energy of the slab with one adsorbate, less those of the relaxed clean slab and the free adsorbate, so that a negative one means binding. It has no zero-point, thermal or spin–orbit term.", "method": "Plane-wave PAW DFT, with a dipole correction and Gaussian smearing of 0.2 eV, extrapolated to none. r²SCAN+rVV10 relaxed the slabs at a cutoff of 570 eV with a shifted 2×2 mesh, and their energies are single points with a Γ-centred 3×3 mesh. rev-vdW-DF2 and vdW-DF2 each relaxed the lowest structure and its references again, with no search of its own (so a looser form may be lower in it) and with the slab scaled to its own lattice, at 510 eV (570 for vdW-DF2). The free adsorbate is in a box, at Γ with 0.01 eV of smearing, relaxed from a conformer that the learned potential OrbMol chose. The DFT code's cutoffs are the middle of a smooth edge, and its single points have its search for lower electronic states. The slab's runs have no spin.", "slab": "The slab was cut from the bulk crystal, with 4 atomic layers. The lowest 2 are held at the bulk's places. The best arrangements from annealing with the learned potential PET-MAD-S were at most 0.01 eV lower in DFT. Its cell has 64 W and 32 N, and one adsorbate on one side, which is 0.68 per nm².", "search": "The learned potential PET-MAD with D3 and another learned potential proposed poses from 240 starts and 48 further moves. DFT took a few steps in 12 trials, and went on to relax 5. The search was for the whole molecule, and didn't look for its reactions, whose products may lie much lower. Starts were put in contact, so a barrier may lie between the gas and a structure here.", "known_errors": "Against 5 measured energies of small molecules on RuO₂, IrO₂ and TiN, r²SCAN+rVV10 failed our check. It missed them by 0.47 eV on average (41% of their mean), mostly binding too strongly. The other methods' errors in the energies were 31% in rev-vdW-DF2, 17% in vdW-DF2 and 36% in RPBE. None of those adsorbates had Si. Against the RPA on its own structures, on Cu, Ru, Mo and TiN, r²SCAN+rVV10 bound molecules more strongly by 0.42 eV on average (44%, in 38 cases), and atoms and radicals by 0.45 eV (12%, in 17). rev-vdW-DF2 did so by 21% and 13%. In 70 random cases, two searches that were at least as thorough as this one differed by over 0.05 eV in five (by up to 1.2 eV, or about 50%), and in a sixth only one of them found a minimum with the molecule whole. So a lower structure is missed in a few per cent or more. In 25 cases, 1.3 to 2 times the area moved the energy by 0.02 eV on average (1%), and 0.19 at most. On ten metallic faces two more held layers moved CO's and O's energies by 0.06 eV on average (2%), and by 0.13 at most.", "notes": ["This ordered crystal is a model of the cubic phase, whose N atoms are disordered.", "The energies here count from a higher, metastable form."], "adsorption_energy_eV": {"r²SCAN+rVV10": -1.75, "rev-vdW-DF2": -1.46, "vdW-DF2": -1.0}, "agreement": "The 3 functionals agree on the sign. They span 0.75 eV, or 43% of r²SCAN+rVV10's value.", "lower_product_from_another_start": {"about": "So in r²SCAN+rVV10 the whole adsorbate is at best metastable. The barrier to this wasn't calculated and may be high, and other products may lie lower.", "binding": "It is split into C4H12NSi (bonded to the surface's W) and CH3 (bonded to the surface's W). Within the adsorbate 1 Si–C bond opened.", "energy_from_the_same_zero_eV": {"r²SCAN+rVV10": -2.46, "rev-vdW-DF2": -2.09, "vdW-DF2": -1.94}}, "log10_of_the_desorption_rate_per_s": {"about": "Only an estimate, which takes the binding energy for the barrier. Its prefactor of 1e16 per second is assumed, and could be off by two or three powers of ten. Each 0.1 eV of error in the energy is about another, and r²SCAN+rVV10 mostly binds too strongly, so the true rate is probably higher, and may lie outside the range. A reaction may come first.", "150 °C": {"r²SCAN+rVV10": -5, "range_over_the_functionals": [-5, 4]}, "300 °C": {"r²SCAN+rVV10": 1, "range_over_the_functionals": [1, 7]}}, "in_r²SCAN+rVV10": {"geometry": {"about": "A bond here is a distance within 0.4 Å of the sum of two covalent radii, or 0.3 Å with H.", "binding": "Its N is bonded to 1 W of the surface.", "bonds_to_the_surface": {"adsorbate N (which had bonds to 2 C and 1 Si) to surface W (which had 3 N among its neighbours)": {"ang": [2.36], "bond_index_ICOBI": [0.37]}}, "height_of_its_lowest_N_over_the_outermost_N_and_W_ang": 2.29, "its_most_changed_bonds_free_and_adsorbed_ang": {"Si–N": [[1.735, 1.82]], "C–N": [[1.449, 1.486], [1.449, 1.486]], "C–H": [[1.092, 1.109], [1.092, 1.108], [1.102, 1.096], [1.102, 1.096]]}, "angles_free_and_adsorbed_deg": {"at its bonded N": [[111.6, 120.0, 120.1], [106.1, 108.6, 108.7]]}, "largest_move_in_the_slab_but_for_H_ang": {"W": 0.08}, "shortest_distance_to_its_periodic_images_ang": 6.78}, "parts_of_the_energy_eV": {"straining_the_slab": 0.15, "straining_the_adsorbate": 0.41, "joining_the_two_in_those_shapes": -2.31}, "rVV10's_term_within_the_whole_eV": -0.79, "bader_charges_e": {"net_on_the_adsorbate's_atoms": -0.07, "at_its_closest_bonds_before_and_after": {"adsorbate N (which had bonds to 2 C and 1 Si)": [-1.51, -1.46], "surface W (which had 3 N among its neighbours)": [1.0, 1.1]}}, "dipole_of_the_free_adsorbate_debye": 0.21, "work_function_clean_and_covered_eV": [3.88, 2.9], "d_band_centre_of_the_clean_site_from_the_fermi_level_eV": {"W": -0.34}, "other_relaxed_structures": [{"binding": "Its N is bonded to 1 W of the surface; 1 of its C is bonded to 1 W of the surface.", "closest_bonds": ["adsorbate N (which had bonds to 2 C and 1 Si) to surface W (which had 3 N among its neighbours), 2.37 Å", "adsorbate C (which had bonds to 3 H and 1 Si) to surface W (which had 2 N among its neighbours), 2.75 Å"], "energy_from_the_same_zero_eV": -1.69}], "structure": {"about": "In Å, from the slab's nearest atom, with z along the outward normal.", "cell_ang": [[12.103, 0.0, 0.0], [0.0, 12.103, 0.0], [0.0, 0.0, 27.0]], "adsorbate": ["Si 0.92 2.10 3.36", "C 0.43 0.33 2.96", "H -0.42 0.27 2.26", "H 1.27 -0.25 2.57", "H 0.07 -0.19 3.86", "C 2.69 2.57 2.98", "H 3.27 1.73 2.60", "H 3.20 2.93 3.88", "H 2.77 3.42 2.28", "C 0.70 2.30 5.21", "H 0.95 3.30 5.57", "H 1.38 1.60 5.71", "H -0.31 2.05 5.56", "C -1.60 2.96 2.95", "N -0.21 3.24 2.51", "C 0.09 4.63 2.96", "H -1.88 1.93 2.72", "H -2.28 3.64 2.42", "H -1.71 3.14 4.03", "H 1.12 4.90 2.73", "H -0.09 4.74 4.03", "H -0.58 5.32 2.43"], "nearest_atoms_of_the_slab": ["W 0.00 0.00 0.00", "W 3.04 3.04 0.00", "W -0.01 3.05 0.16", "N 1.53 4.58 0.31", "N -1.54 1.51 0.30", "N 1.52 -1.51 0.35", "N 4.55 1.52 0.35", "W -3.04 3.02 -0.02", "W 0.01 6.08 -0.02", "W 3.06 -0.02 0.08", "N -4.54 4.56 0.36", "N -1.52 7.58 0.37", "W -3.08 -0.03 0.09", "W -3.02 6.06 0.09", "W 3.07 6.11 0.09"]}}, "as_the_other_functionals_relaxed_it": {"rev-vdW-DF2": {"lattice_longer_by_percent": 0.4, "bond_from_its_N_to_W_ang": 2.37}, "vdW-DF2": {"lattice_longer_by_percent": 2.9, "bond_from_its_N_to_W_ang": 2.58, "note": "Relaxed again without the adsorbate, its slab ended 0.08 eV below its first form in this functional, and its energies count from that lower one."}}, "orbital_levels_from_the_vacuum_eV": {"about": "An empty level within 1.2 eV of the vacuum is left out.", "r²SCAN+rVV10": {"free_adsorbate": {"highest_filled": -4.97}}}, "runs_below": "They are those on the slab with its adsorbate, and any that ran out of memory. The references' had like inputs, and are left out with their warnings. The first steps were stopped after six on purpose, which the DFT code can call a failure.", "run_times": ["relaxations with a learned potential, and not DFT (118 atoms): 17 s on one shared H100.", "search for poses with the learned potential PET-MAD-S 1.6.0 and D3 (118 atoms): 1,306 s on 16 vCPUs (Intel Xeon).", "r²SCAN+rVV10 first steps from several poses in the DFT code, 4 runs (118 atoms): 968 to 1,885 s each on 8 vCPUs (AMD EPYC, Intel Xeon).", "r²SCAN+rVV10 relaxation, 5 runs (118 atoms): 378 to 2,472 s each on 8 vCPUs (AMD EPYC, Intel Xeon).", "r²SCAN+rVV10 single point, 3 runs (118 atoms): 484 to 604 s each on 16 vCPUs (AMD EPYC, Intel Xeon).", "rev-vdW-DF2 relaxation, 2 runs (118 atoms): 276 to 406 s each on 8 vCPUs (AMD EPYC).", "rev-vdW-DF2 single point, 2 runs (118 atoms): 176 to 341 s each on 16 vCPUs (Intel Xeon).", "vdW-DF2 relaxation, 2 runs (118 atoms): 1,000 to 1,680 s each on 8 vCPUs (AMD EPYC).", "vdW-DF2 single point, 2 runs (118 atoms): 94 to 99 s each on 16 vCPUs (AMD EPYC)."]}